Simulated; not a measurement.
{"formula": "Hg4BeSe5", "space_group": "I-4", "property": "point defect", "of": {"defect": "Se vacancy", "site": ["Se", "2c", 0, 0.5, 0.25]}, "method": {"name": "r²SCAN+rVV10 supercell at one k-point, searched from several starting structures in PBEsol, corrected for its size, and set against HSE06's band edges", "program": "VASP 6.6.1, with our DFT code for the band edges and the permittivity, and pydefect 0.10.1 for the correction", "known_error": "Seven anion vacancies' levels were 0.6 eV from measured ones on average; formation energies were 0.5 eV off for Schottky and Frenkel pairs, nearly all in halides, and a like calculation of neutral oxygen vacancies was 0.8 eV off."}, "notes": ["Charges from +2 to 0 were calculated, in a supercell of 50 atoms whose images lie 11.1 Å apart. There, at one mean-value k-point, away from Γ, VASP relaxed eight defect structures with PBEsol, and then, with r²SCAN+rVV10, the best at each charge that the defect held. A relaxation stops, often at its first step in the second functional, once it is predicted to gain under 4 meV more in the first or 8 meV in the second, and that gain is counted. One that runs out of steps may have up to 50 meV left. The size correction (after Kumagai and Oba) uses a static permittivity of 18.8 to 20.0 by axis, from our DFT code's perturbation theory with r²SCAN. That functional gives this crystal a direct gap of only 0.16 eV, so the permittivity is a rough one, from a coarse k-mesh that avoids the points of high symmetry. Of two sites it is on the one that is lowest at a charge of +2, by 0.29 eV in PBEsol. Its other charges were started only there, and on another site its levels may differ.", "Only the nearest neighbours are listed, so longer bonds may be left out.", "The remaining notes are on the crystal's structure and ground state.", "With spin–orbit coupling a gap in r²SCAN+rVV10 is usually too narrow, so it needn't be nearer the real one than the gap without."], "caution": "Some of these results are doubtful; see the notes after them.", "structure": {"cell": {"a": 9.336, "c": 5.957}, "sites": [["Hg", "8g", 0.1011, 0.2874, 0.4983], ["Be", "2a", 0, 0, 0], ["Se", "2c", 0, 0.5, 0.25], ["Se", "8g", 0.0843, 0.8201, 0.789]], "relaxed_in": "r²SCAN+rVV10", "starting_structure": "a calculated one, made by putting other elements into a structure from the Materials Project or the Crystallography Open Database and relaxing it with the learned potential PET-OMat"}, "values": {"host_band_gap_eV": 0.62, "stable_charges": [2, 0], "further_charges_may_be_stable": true, "transition_levels": [{"charges": "+2/0", "above_valence_band_eV": 0.45, "below_conduction_band_eV": 0.17}], "formation_energy_with_fermi_level_at_valence_band_top_eV": {"+2": -0.03, "0": 0.87}, "formation_energy_with_fermi_level_in_mid_gap_eV": 0.59, "growth_for_these_energies": {"favours_the_defect": "most", "chemical_potentials_from_elements_at_0_K_eV": {"Se": -0.51}, "in_equilibrium_with": ["the phases into which the crystal would decompose, in its place", "elemental Hg", "solid HgSe from the Materials Project"]}, "opposite_growth": {"chemical_potentials_from_elements_at_0_K_eV": {"Se": 0.0}, "in_equilibrium_with": ["the phases into which the crystal would decompose, in its place", "elemental Se"], "adds_to_formation_energy_eV": 0.51}}, "ground_state": {"method": "r²SCAN+rVV10", "program": "our DFT code", "energy_above_hull_meV_per_atom": 35, "magnetic_order": "none"}, "notes_on_the_results": {"notes": ["Aligned by the mean electrostatic potential, HSE06's valence-band top lies 0.24 eV below r²SCAN+rVV10's, and its conduction-band bottom 0.25 eV above r²SCAN+rVV10's, whose gap is 0.12 eV with the supercell's settings. Spin–orbit coupling is left out, and may narrow that gap by up to a few tenths of an eV. Unless it is said below, a deep level stays put while those edges move, so its depth changes by that edge's shift.", "The level (+2/0) takes more than one electron at once (negative U), and there the charge +1 lies 0.16 eV higher by a hydrogen-like estimate.", "At a charge of +2, its 4 nearest Hg (at first 2.65 Å away) move about 0.5 Å outwards. At a charge of 0, one Hg atom nearby moves 1.1 Å towards the site, and then has 1 Hg at 2.73 Å and 3 Se at 2.79 to 3.06 Å, while one other Hg atom moves 0.9 Å towards the site.", "These energies put the crystal 35 meV per atom above its competing phases of other formulas, so it is taken as level with them, which narrows the chemical potentials' range or fixes them.", "No run was made at a negative charge, since the search stops where PBEsol shows no level of the defect's own for more electrons, so such a state isn't ruled out.", "With the Fermi level less than 0.01 eV above the valence-band top its energy is below zero, so it would form until it had pushed the Fermi level back.", "The remaining notes are on the crystal's structure and ground state.", "In r²SCAN+rVV10, a gap as narrow as this crystal's is often half the real one, or less."]}, "run_times": {"this_property": ["Our DFT code, r²SCAN single point, 2 runs (10 atoms): 8 s (32 k-points) and 15 s (160 k-points) on 4 vCPUs (AMD EPYC).", "Our DFT code, r²SCAN single point with band energies (10 atoms, 96 k-points, bands at 91 k-points): 10 s on 16 vCPUs (AMD EPYC).", "Our DFT code, r²SCAN single point with band energies, 2 runs (10 atoms, 96 k-points, bands at 3 k-points): 10 s each on 4 vCPUs (AMD EPYC).", "Our DFT code, HSE06 single point (10 atoms, 81 k-points): 86 s on 16 vCPUs (Intel Xeon).", "Our DFT code, HSE06 single point with band energies (10 atoms, 81 k-points, bands at 3 k-points): 81 s on 16 vCPUs (AMD EPYC).", "Our DFT code, r²SCAN single point with band energies (10 atoms, 81 k-points, bands at 4 k-points): 15 s on 4 vCPUs (Intel Xeon 6975P-C).", "Our DFT code, r²SCAN DFPT permittivity and Born charges with their ground state (10 atoms, 45 k-points): 12 min on 4 vCPUs (Intel Xeon 6975P-C).", "Our DFT code, r²SCAN DFPT Γ-point phonons with their ground state (10 atoms, 45 k-points): 93 min on 4 vCPUs (AMD EPYC).", "pydefect, finite-size charge corrections, 6 runs: 2 s each on 4 vCPUs (Intel Xeon), summing to 12 s.", "Its runs, timed or not, include those on the perfect crystal, and any on an element, but not those behind its hull of competing phases."]}}